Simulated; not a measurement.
{"material": "amorphous Si₅₂Al₄₈ oxynitride with 16% N", "nominal_atomic_percent": {"Al": 18.25, "N": 9.92, "O": 52.06, "Si": 19.77}, "how_its_cells_were_made": "The learned potential PET-MAD-S 1.6 cooled 6 melts of about 101 atoms (starting temperature 4100 to 4300 K) at 90 to 95 K/ps, with its pressure corrected to DFT's, to 45% of their starting temperature, and then to 300 K in a few ps. VASP, in r²SCAN+rVV10 without spin, then relaxed each glass's atoms and volume at 0 K. Springs kept the hot anions from pairing. So fast a quench leaves more disorder than a real glass has, and the composition may really crystallise or unmix.", "cell": "Number 4 of 6. One cell's values scatter about the glass's.", "atoms_in_the_cell": {"Al": 20, "N": 10, "O": 55, "Si": 20}, "structure": {"method": "A learned potential's quench, last relaxed in r²SCAN+rVV10 by our DFT code.", "cubic_cell_side_angstrom": 10.8, "positions_angstrom": {"Al": [[8.12, 5.67, 10.57], [10.63, 6.93, 0.11], [3.85, 8.99, 2.65], [10.77, 8.41, 6.93], [0.79, 0.8, 4.5], [6.72, 5.03, 7.59], [10.64, 4.38, 1.25], [3.17, 1.26, 2.31], [2.45, 3.46, 0.13], [9.75, 6.08, 8.1], [2.99, 9.7, 5.88], [8.27, 6.61, 5.2], [3.9, 9.22, 8.54], [2.66, 6.36, 1.76], [5.86, 7.16, 2.94], [3.69, 0.22, 10.77], [10.6, 2.78, 9.1], [3.75, 6.04, 9.4], [8.29, 8.66, 7.24], [5.62, 7.75, 6.06]], "N": [[0.68, 6.31, 7.32], [10.69, 10.24, 7.43], [9.95, 0.01, 4.9], [10.72, 8.62, 3.31], [9.25, 8.15, 5.64], [3.15, 4.34, 9.47], [2.18, 8.48, 1.73], [8.32, 9.31, 3.05], [7.93, 10.38, 6.89], [4.79, 2.43, 2.38]], "O": [[0.63, 3.45, 10.71], [9.29, 7.57, 1.02], [6.61, 7.39, 4.6], [4.39, 8.81, 6.71], [3.06, 4.53, 1.71], [2.91, 9.56, 10.14], [5.47, 5.97, 8.74], [7.23, 1.6, 5.23], [0.28, 4.87, 5.23], [6.44, 2.05, 8.83], [5.75, 8.92, 2.48], [10.33, 4.16, 7.88], [0.48, 2.38, 4.98], [5.58, 5.94, 6.21], [1.96, 3.76, 7.02], [7.37, 4.42, 9.46], [8.55, 5.72, 3.75], [6.28, 10.11, 4.69], [3.05, 7.28, 8.29], [5.07, 8.38, 9.55], [6.65, 5.92, 1.99], [5.39, 0.59, 6.85], [1.89, 0.41, 5.85], [1.68, 8.39, 6.25], [4.08, 7.06, 2.73], [4.39, 4.02, 6.96], [1.53, 0.2, 2.93], [10.59, 9.87, 1.2], [1.0, 1.65, 8.42], [0.83, 5.91, 1.22], [0.91, 7.94, 10.07], [3.74, 2.01, 8.25], [3.03, 6.12, 5.88], [6.7, 7.94, 7.54], [6.81, 0.7, 2.41], [8.82, 4.81, 1.2], [6.86, 2.5, 0.5], [7.11, 3.57, 6.81], [9.75, 5.81, 9.86], [8.25, 5.91, 6.96], [3.45, 9.48, 4.25], [2.52, 2.56, 3.32], [2.67, 10.24, 7.78], [7.26, 3.44, 2.85], [10.6, 3.71, 2.8], [9.55, 7.89, 8.19], [4.8, 0.08, 9.39], [2.87, 1.74, 0.47], [3.21, 6.88, 0.09], [9.24, 1.86, 6.9], [9.02, 2.39, 9.72], [3.92, 10.57, 1.66], [4.24, 4.52, 4.23], [7.39, 7.14, 10.03], [8.95, 3.51, 4.89]], "Si": [[8.14, 2.7, 5.99], [3.73, 3.58, 2.98], [6.2, 7.43, 9.06], [10.48, 3.59, 4.37], [7.82, 4.93, 2.56], [9.48, 0.27, 6.55], [1.32, 0.34, 7.5], [9.54, 9.27, 4.36], [6.8, 10.05, 3.12], [0.97, 9.55, 2.35], [5.16, 1.24, 8.31], [6.71, 0.26, 5.95], [3.23, 3.52, 8.0], [7.48, 2.78, 9.84], [2.17, 6.99, 6.95], [2.25, 8.28, 0.05], [0.66, 4.67, 6.79], [4.27, 5.08, 5.74], [9.55, 8.82, 1.98], [6.41, 2.26, 2.06]]}}, "density": {"method": "The volume that VASP's r²SCAN+rVV10 gave after the learned potential's quench.", "known_error": "It was 4% from the measured density (root mean square) in 45 oxide glasses and dense films.", "g_per_cm3": 2.8}, "thermal_conductivity": {"method": "Calculated by the harmonic theory of Allen and Feldman, in r²SCAN+rVV10 without spin, by our plane-wave PAW DFT code. That relaxed the cell's atoms again at its volume, to 0.003 eV/Å, and found its force constants by perturbation theory, at 500 eV and Γ. They were interpolated to 4×4×4 wavevectors, with the long-ranged forces of the Born charges. A mode's diffusivity sums its couplings to the others by the heat flux, and we gave that sum's delta function a Gaussian's standard deviation of 1.5 meV, which is four spacings of the lower half of the modes. The modes have Bose–Einstein statistics, and the structure is frozen at every temperature. Anharmonicity, the long free paths of sound waves, any electrons' heat and a film's interfaces are left out.", "known_error": "It usually reads low, and it failed its check on films. For about 55 bulk oxide glasses at room temperature, it gave a median 0.8 of the measured value, and 0.65 to 1.1 for eight in ten. About a quarter of those were measured as diffusivities, which we multiplied by our own heat capacities. For 19 oxide and nitride films the median was 0.8 too, but that range was 0.5 to 1.6, and it predicted the changes between one laboratory's films no better than assuming none. In–Zn and In–Ga–Zn oxides read 0.45 to 0.75, and no oxide of Hf or Zr could be checked. Other temperatures are nearly unchecked, and the cold values can be much lower still, as Si₃N₄'s was at 100 K.", "at_300_k_w_per_m_k": 1.18, "along_x_y_and_z_at_300_k_w_per_m_k": [1.21, 1.22, 1.11], "by_temperature_w_per_m_k": {"100 K": 0.485, "150 K": 0.744, "200 K": 0.935, "250 K": 1.08, "300 K": 1.18, "400 K": 1.32, "500 K": 1.4, "600 K": 1.45}}, "dielectric_response": {"method": "Perturbation theory in r²SCAN+rVV10 by our DFT code, on a shifted 2×2×2 mesh, with the ions' part from the harmonic modes at Γ. One soft mode can dominate that part in a cell.", "known_error": "These weren't themselves checked against measurements. In 356 oxide cells both constants were a median 2% above those of a method in VASP, whose static constant erred by about 25% against measured oxides. That one was 1.6 to 1.8 times too high for five of nine films with much La or Zr, and only 0.4 to 0.6 of the four highest measured constants, those of Nb₂O₅, SrTa₂O₆, LaLuO₃ and a bismuth borate.", "electronic_dielectric_constant": 2.73, "static_dielectric_constant": 6.6, "mean_born_charges_e": {"Al": 2.8, "N": -2.07, "O": -1.78, "Si": 3.14}}, "run_times": ["r²SCAN+rVV10 relaxation, perturbation theory with a field and Allen–Feldman sums in our DFT code (105 atoms): 446 s on 16 vCPUs (AMD EPYC)."]}